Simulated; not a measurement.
{"formula": "Ta2NbMo", "space_group": "Fm-3m", "property": "Bader charges", "method": {"name": "r²SCAN, with Bader's analysis of the density", "program": "our DFT code", "known_error": "In our tests on over 100 crystals, our DFT code's and VASP's mean charges of an element differed by 0.01 e in the median, and by about 0.3 e at most, in perchlorates, where our DFT code's match a calculation with all the electrons."}, "notes": ["A Bader charge is not an oxidation state: in a salt it's usually smaller, and in an alloy it also counts how the atoms share the space.", "Our own script averages the atoms' charges, and gives any maximum of the density on a bond between two like atoms of a non-metal or metalloid to those atoms.", "Electrons between the atoms, as in an electride, count as an atom's unless the density has a maximum there.", "The values leave out spin–orbit coupling."], "caution": "The crystal's structure or ground state is in some doubt; see the notes after the results.", "structure": {"cell": {"a": 6.514}, "sites": [["Ta", "8c", 0.25, 0.25, 0.25], ["Nb", "4a", 0, 0, 0], ["Mo", "4b", 0.5, 0.5, 0.5]], "relaxed_in": "r²SCAN", "starting_structure": "a calculated one from the Alexandria database"}, "values": {"mean_charges_e": {"Ta": 0.25, "Nb": 0.18, "Mo": -0.69}, "mean_basin_volumes_Å3": {"Ta": 17.0, "Nb": 16.3, "Mo": 18.8}}, "ground_state": {"method": "r²SCAN", "program": "our DFT code", "energy_above_hull_meV_per_atom": 39, "magnetic_order": "none"}, "notes_on_the_results": {"notes": ["The remaining notes are on the crystal's structure and ground state.", "Another structure of this formula, one from Alexandria in space group P4/mmm, lies 14 meV per atom below the crystal."]}, "run_times": {"this_property": ["Our DFT code, r²SCAN single point with Bader charges (4 atoms, 15×15×15 k-mesh): 24 s on 4 vCPUs (Intel Xeon)."]}}